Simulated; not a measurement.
{"formula": "Hf3Zn2Ga4", "space_group": "C2/m", "property": "orbital make-up of the electronic states", "method": {"name": "r²SCAN, with Löwdin's projections of the states", "program": "our DFT code", "known_error": "In our tests on 61 crystals, our DFT code and VASP agreed within 0.05 eV on a centre and 1 point on a share nine times in ten, but another choice of orbitals often changes a share by 10 to 60% of itself, and typically moves a centre by 0.1 eV, or by 0.3 for an early metal's d and 0.7 for a metal's p."}, "notes": ["Our DFT code projects the states on free atoms' orbitals, made orthogonal by Löwdin's method, and our own script averages over energy, so counts and shares are approximate.", "A shell's centre is the mean energy of the middle 80% of its filled states, over all its element's atoms, and its marks are the means around their 10% and 90% points. Its count includes its share of the bonds, so a formally empty shell has one too.", "In our tests against measurement (in arXiv:1505.05245 and arXiv:2007.11150), r²SCAN put the d states of Zn and Cd 1.6 to 3.2 eV too high.", "Energies are from the Fermi level, and states are counted down to −17 eV. A shell may have gaps between its marks, so its centre is a mean and needn't be a level. Weight in a distant band can pull a mark far out, and the centre too.", "Densities of states are of both spins, and are converged to about 5%, except beside narrow peaks and in dips. Those at the Fermi level are averaged over about 0.1 eV, so beside a steep edge they take in its tail.", "The rest of the states lies in shells that aren't named, such as most elements' outer s, or in no orbital, as between the atoms. Most metals' empty p shells aren't projected on, so their neighbours' counts and shares take in part of that weight.", "These states are calculated without spin–orbit coupling, which would split Hf 5d."], "structure": {"cell": {"a": 9.768, "b": 4.248, "c": 8.016, "beta": 115.46}, "sites": [["Hf", "2a", 0, 0, 0], ["Hf", "4i", 0.3374, 0, 0.3296], ["Zn", "4i", 0.3826, 0, 0.7155], ["Ga", "4i", 0.0651, 0, 0.3954], ["Ga", "4i", 0.2855, 0, 0.9483]], "relaxed_in": "r²SCAN", "starting_structure": "a calculated one from the Alexandria database"}, "values": {"filled_shells": {"Hf 5d": {"electrons_per_atom": 3.3, "centre_eV": -2.66, "lower_mark_eV": -7.2, "upper_mark_eV": -0.6}, "Zn 3d": {"electrons_per_atom": 9.9, "centre_eV": -8.11, "lower_mark_eV": -8.5, "upper_mark_eV": -7.7}, "Ga 4s": {"electrons_per_atom": 1.1, "centre_eV": -7.82, "lower_mark_eV": -10.4, "upper_mark_eV": -3.8}, "Ga 4p": {"electrons_per_atom": 2.6, "centre_eV": -3.86, "lower_mark_eV": -8.2, "upper_mark_eV": -1.3}}, "states_at_the_fermi_level_per_eV_per_atom": 0.2, "mean_states_per_eV_per_atom_in_ranges_from_the_fermi_level": {"−1.5 to 0 eV": 0.38, "−0.3 to 0 eV": 0.25, "0 to 0.3 eV": 0.21, "0 to 1.5 eV": 0.44}, "shares_at_the_fermi_level_percent": {"Hf 5d": 72, "Ga 4p": 17, "Ga 4s": 2, "Zn 3d": 1, "the rest": 8}, "states_at_the_fermi_level_per_eV_per_atom_of_its_element": {"Hf 5d": 0.43, "Zn 3d": 0.01, "Ga 4s": 0.009, "Ga 4p": 0.077}}, "ground_state": {"method": "r²SCAN", "program": "our DFT code", "energy_above_hull_meV_per_atom": 48, "magnetic_order": "none"}, "notes_on_the_results": {"notes": ["Within 1.5 eV of the Fermi level the density of states, per eV and atom and averaged over about 0.1 eV, is highest (0.90) at the upper end of that range. Within 1.5 eV of the Fermi level it is lowest (0.18) at +0.05 eV."]}, "run_times": {"this_property": ["Our DFT code, r²SCAN single point with density of states (9 atoms, 10×10×10 k-mesh, 18×18×18 k-mesh for the density of states): 2.8 min on 16 vCPUs (Intel Xeon)."]}}